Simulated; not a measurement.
{"formula": "Gd2CoSi2", "space_group": "C2/m", "property": "optical response and colour of a metal", "method": {"name": "r²SCAN", "program": "dft", "known_error": "In our tests on 21 metals, its reflectance near 633 nm missed the measured one by 4 percentage points in the median, but by 19 to 28 in copper, TiN and AuAl₂, and in an earlier test by 38 in VN."}, "notes": ["The spectrum is that of independent particles, without local fields or spin–orbit coupling. The free electrons' damping isn't calculated, but taken as 0.1 eV. The transitions between bands are smeared by 0.1 eV, and their lifetimes, which would smooth peaks and dips, are left out.", "A reflectance is a flat surface's at normal incidence, and the colour is that of its mirror reflection in daylight. They and ε are means over polarisations. The film is free-standing and has that mean ε, and the sunlight is AM1.5G. The sphere is far smaller than the wavelength, and a value for a range is a mean over photon energy.", "These are the figures of the magnetic order that is given, and can change much with that order. The plasma energy and colour can be far off if the moments are false. r²SCAN misplaces the f levels of Gd, so the transitions from or to them are unreliable.", "The lowest plasmon is taken as the first energy at which ε₁ rises through zero with an ε₂ under 2, or under 5 if that zero is sharp. The strongest peak of energy loss can lie far higher. Over 8 eV ε₁ often grazes zero, so the plasmon can be many eV wide, and another zero could have counted. Its energy hasn't been tested against measurement.", "The remaining notes are on the crystal's structure and ground state.", "r²SCAN puts the magnetic metals Cr, Fe and Co too low in energy beside many of their compounds, so one that has been made can seem unstable, most of all where that element is among its competing phases.", "r²SCAN can give a metal moments that are too large, or that the real one lacks, and can choose the wrong order."], "structure": {"cell": {"a": 10.513, "b": 4.173, "c": 10.127, "beta": 119.47}, "sites": [["Gd", "4i", 0.0001, 0, 0.1737], ["Gd", "4i", 0.1891, 0, 0.6005], ["Co", "4i", 0.2728, 0, 0.1237], ["Si", "4i", 0.3458, 0, 0.9356], ["Si", "4i", 0.5017, 0, 0.6267]], "relaxed_in": "r²SCAN", "starting_structure": "a measured one from the Crystallography Open Database"}, "values": {"unscreened_plasma_energy_of_free_electrons_eV": 2.26, "least_unscreened_plasma_energy_over_polarisations_eV": 1.69, "polarisation_of_plasmon_and_onset": "in the direction in which the crystal conducts best", "lowest_plasmon_eV": 15.52, "interband_onset_eV": null, "reflectance_percent": {"450 nm": 43, "550 nm": 46, "633 nm": 46, "650 nm": 46}, "permittivity_at_633_nm": {"ε1": 6.1, "ε2": 16}, "interband_ε2": {"0.5 eV": 26, "0.75 eV": 27, "1 eV": 24, "1.25 eV": 21, "1.5 eV": 19, "2 eV": 16, "3 eV": 13, "5 eV": 9.3}, "colour_CIELAB": {"L*": 73, "a*": -1, "b*": 3, "C*": 3}, "sunlight_absorbed_by_an_opaque_piece_percent": 52, "daylight_through_a_10_nm_film_percent": 28, "width_of_hyperbolic_range_eV": 0.0, "absorption_of_a_small_sphere_in_water_um2_per_um3": {"400 to 700 nm": 14, "700 to 1350 nm": 5.4}, "mean_interband_ε2_from_800_to_2500_nm": 23}, "ground_state": {"method": "r²SCAN", "program": "dft", "energy_above_hull_meV_per_atom": 33, "magnetic_order": "ferrimagnetic"}, "notes_on_the_results": {"notes": ["The free electrons' plasma energy is 2.26 eV (2.8 along b, 2.2 at 10° from a and 1.7 at 19° from c). The plasmon is given for light polarised in the direction in which the crystal conducts best. That polarisation's ε₁ first rises through zero at 0.60 eV, but with an ε₂ of 24 that is too damped to count as a plasmon. The lowest zero that is sharp, or has little loss, is the plasmon at 15.52 eV.", "For light polarised in the direction in which the crystal conducts best, the ε₂ of the transitions between bands is already over 1 at 0.3 eV, the lowest energy that is looked at, so no onset is given. A clear window, in which it stays under 1 just above the plasmon, is looked for only where the plasmon lies under 5 eV.", "At 633 nm, depending on the polarisation, the reflectance runs from 43 to 47%, a contrast of 4 points.", "The absorption of a small sphere of it in water has no strong, clear peak between 0.5 and 5 eV, but rises to 50 μm² per μm³ by 5 eV. The sphere's plasmon needs ε₁ near −3.5 and a small ε₂.", "From 4.58 eV to 5.57 eV, ε₁ is negative for one polarisation and positive for another, and that is the widest of several such stretches. But to count as hyperbolic it has to be larger in size than ε₂ in both, and no such range is 0.05 eV wide. Within that stretch it comes nearest at 5.08 eV, where ε is −0.81 + 8.4i at 53° from c and 1.7 + 9.9i along b."]}, "run_times": {"this_property": ["r²SCAN single point with independent-particle optics (10 atoms, 576 k-points, 115 empty bands, spin-polarised): 2.3 h on 16 vCPUs (AMD EPYC)."]}}